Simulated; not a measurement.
{"formula": "Ba4RhO", "space_group": "P2/m", "property": "relaxed structure and formation energy", "method": {"name": "r²SCAN+rVV10", "program": "dft", "known_error": "On layered crystals in our tests, it missed measured formation enthalpies by 0.08 eV per atom and volumes by 1.9% on average. Its competing phases and elements may have used any of our builds. Put on one zero, their energies agreed within 0.13 meV per atom in nine of ten, but about one magnetic run in fifty ended in another state."}, "notes": ["A learned potential took the relaxation's first steps, and DFT finished it. No distortion of lower symmetry was looked for, except any that an order of spins or orbitals brings, so the crystal may be unstable against one.", "In our tests the cohesive energies of 22 transition metals missed by 0.4 eV per atom on average, and a compound carries its elements' errors in proportion.", "The states at the Fermi level are averaged over about 0.1 eV.", "A label such as Ba1 counts that element's sites, in the structure's order.", "The formation energy is relative to bcc Ba, fcc Rh and O₂ molecules."], "structure": {"cell": {"a": 7.315, "b": 4.233, "c": 7.281, "beta": 95.12}, "sites": [["Ba", "2m", 0.2029, 0, 0.3618], ["Ba", "2n", 0.223, 0.5, 0.8203], ["Rh", "1a", 0, 0, 0], ["O", "1f", 0, 0.5, 0.5]], "relaxed_in": "r²SCAN+rVV10", "before_relaxation": {"source": "a calculated one from the Alexandria database", "space_group": "P2/m", "cell": {"a": 7.422, "b": 4.322, "c": 7.477, "beta": 94.03}, "sites": [["Ba", "2m", 0.2049, 0, 0.3575], ["Ba", "2n", 0.2198, 0.5, 0.8159], ["Rh", "1a", 0, 0, 0], ["O", "1f", 0, 0.5, 0.5]]}}, "values": {"formation_energy_eV_per_atom": -1.009, "cohesive_energy_eV_per_atom": 3.94, "band_gap_eV": 0.0, "states_at_fermi_level_per_eV_per_atom": 0.42, "unenhanced_sommerfeld_coefficient_mJ_per_K2_per_mol_of_atoms": 1.0, "density_g_per_cm3": 4.94, "volume_Å3_per_atom": 37.43, "magnetic_order": "antiferromagnetic", "kind_of_order_is_decided_in_this_method": true, "net_moment_μB_per_formula_unit": 0.0, "dimensions_of_bonding": 2, "is_polar": false, "nearest_neighbours_Å": {"Ba–O": 2.72, "Ba–Rh": 2.91}, "neighbours": {"Ba1": "2 O at 2.82 Å and 1 Rh at 2.91 Å", "Ba2": "1 O at 2.72 Å and 2 Rh at 3.04 Å", "Rh": "6 Ba (2 at 2.91 and 4 at 3.04 Å) [octahedron, angles 82 to 98°]", "O": "6 Ba (2 at 2.72 and 4 at 2.82 Å) [OBa₆ octahedron, angles 83 to 97°]"}, "shortest_distances_of_other_pairs_Å": {"Ba–Ba": 3.73}, "energy_above_hull_meV_per_atom": null}, "notes_on_the_results": {"notes": ["The energy above the hull has no value, since the competing phases weren't searched for spins that no one atom holds, which could lower them too. Nor were the elements, so the formation energy may be too low. The crystal's state without spin lies at least 67 meV per atom above the hull, by our list of measured and predicted phases in the same method, and perhaps much more.", "The strongest bonds, judged by their lengths, form layers, and the shortest contact between those is Ba–Ba at 4.62 Å.", "The spin density's absolute value adds up to 1.03 μB per formula unit, and the moments within atomic spheres, without their signs, to 0.02. Before it's relaxed, this state lies 4.5 meV per atom below the one without spin, and 4.7 on a finer k-mesh. Another pattern of the spins is too close in energy to rank, so the pattern is in doubt, and with it the bands near the Fermi level. DFT often gives a metal weak moments that the real one lacks, so this one's may not be real."]}, "run_times": {"relaxation_and_ground_state": ["The learned potential PET-MAD, first guess at the structure, which DFT may not use (6 atoms): 10 s on 4 vCPUs (Intel Xeon).", "r²SCAN+rVV10 single point, 2 runs (6 atoms): 10 s (150 k-points, light settings) and 21 s (48 k-points, spin-polarised) on 4 vCPUs (AMD EPYC).", "r²SCAN+rVV10 single point (6 atoms, 150 k-points, spin-polarised, light settings): 12 s on 16 vCPUs (AMD EPYC).", "r²SCAN+rVV10 relaxation, 2 runs (6 atoms): 14 s (168 k-points, 7 steps) and 20 s (400 k-points, 6 steps) on 16 vCPUs (AMD EPYC).", "r²SCAN+rVV10 single point, 24 runs: from 8 s (6 atoms, 64 k-points, light settings) to 3.0 min (12 atoms, 196 k-points, spin-polarised) on 4 vCPUs (Intel Xeon), summing to 27 min.", "r²SCAN+rVV10 single point (12 atoms, 480 k-points, spin-polarised): 2.6 min on 16 vCPUs (Intel Xeon).", "r²SCAN+rVV10 relaxation, 2 runs (12 atoms, spin-polarised): 61 s (196 k-points, 2 steps) and 77 s (100 k-points, 8 steps) on 16 vCPUs (Intel Xeon).", "r²SCAN+rVV10 single point with band energies (12 atoms, 196 k-points, bands at 166 k-points, spin-polarised): 1.9 min on 16 vCPUs (Intel Xeon).", "Together these used 3.9 vCPU-hours."]}}